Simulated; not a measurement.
{"formula": "Zr3Cu3C", "space_group": "Fd-3m", "property": "plasma frequency and Fermi velocity", "method": {"name": "r²SCAN", "program": "The DFT code and BoltzTraP2 26.3.1", "known_error": "In our tests on 28 metals, its plasma frequencies missed the measured ones by 13% in the median and were mostly too high, most of all in the magnets Fe and FeSn, at 1.7 and 2.6 times the measured."}, "notes": ["BoltzTraP2 interpolated the bands from 2456 irreducible k-points. The sums over the Fermi surface are at 300 K, without spin–orbit coupling. The plasma frequency is Drude's, unscreened. All electrons are taken to have one mean free path λ, which isn't calculated. Correlations that make electrons heavier are left out."], "structure": {"origin_choice": 2, "cell": {"a": 11.951}, "sites": [["Zr", "48f", 0.43, 0.125, 0.125], ["Cu", "16c", 0, 0, 0], ["Cu", "32e", 0.2034, 0.2034, 0.2034], ["C", "16d", 0.5, 0.5, 0.5]], "relaxed_in": "r²SCAN", "starting_structure": "a calculated one from the Alexandria database"}, "values": {"plasma_frequency_eV": 2.25, "rms_fermi_velocity_1e5_m_per_s": 2.14, "resistivity_times_mean_free_path_1e-16_ohm_m2": 22.9}, "ground_state": {"method": "r²SCAN", "program": "dft", "energy_above_hull_meV_per_atom": 31, "magnetic_order": "none"}, "notes_on_the_results": {"notes": ["On their own k-mesh, these sums have 0.64 states per eV and atom at the Fermi level."]}, "run_times": {"this_property": ["r²SCAN single point with band energies, 19 runs (28 atoms, 5×5×5 k-mesh): from 13 s (bands at 16 k-points) to 4.3 min (bands at 410 k-points) on 16 vCPUs, summing to 36 min.", "BoltzTraP2, band interpolation and Boltzmann transport, 7 runs (28 atoms, 12 bands): from 3 s (16 irreducible k-points) to 98 s (2,456 irreducible k-points) on 4 vCPUs (Intel Xeon), summing to 2.3 min.", "Together these used 9.8 vCPU-hours."]}}